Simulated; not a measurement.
{"series": "N at the O vacancy of amorphous In₃GaZn₂O₈ in a stack of amorphous Al₂O₃ on amorphous In₃GaZn₂O₈, by its depth at interface 1, amorphous In₃GaZn₂O₈ under amorphous Al₂O₃", "what_changes": "its depth, and with it the local bonds and strain, which differ from site to site", "about": "These values are gathered from the members' own records, and the series may have further members that aren't given here. A pair of members is compared in the methods that have both. The methods disagree on it if two put it in opposite orders, each by more than any stated margin, and it's otherwise too close to tell if one is within that margin. Signs are counted likewise. A percentage is null where the mean size is within the margin. Agreement between methods doesn't show that they're right.", "quantities": [{"quantity": "the binding energy against the free atoms or radicals, in eV, with the Fermi level at mid-gap in amorphous In₃GaZn₂O₈", "methods_and_checks": ["Plane-wave PAW DFT, with waves that fade out about a cutoff of 510 eV and end at 561, the one k-point (¼, ¼, ¼) and 0.01 eV of Gaussian smearing. The meta-GGA r²SCAN and the screened hybrid HSE06 each relaxed all the atoms, at a fixed lattice. The learned potential PET-MAD proposed the forms. Each defect is in its lowest held charge, and a group such as OH is whole unless a note says otherwise. A layer's band edges are calculated apart, in the same functional on a k-mesh, and lined up by the potential at its inner atoms. They are the bulk material's, and lack a thin layer's confinement, though a monolayer's are those of the lone sheet. A crystal's have r²SCAN's shift from spin–orbit coupling, which nothing else has, and a glass's lie in the tails of its bands. Against 10 measured activation energies of H₂'s reaction with dangling bonds and of the H's loss, with zero-point terms, HSE06 was 0.35 eV off on average (16% of their size). That missed our marks, but beat predicting no change between like cases. The others' mean misses were: HISS 0.36 eV (17%), r²SCAN 0.39 eV (18%). At the Si and Ge of a channel, its barriers counted from H₂ in the gas were on average 0.33 eV too low (21%), and its energies to free an H atom 0.48 eV too high (18%). Some of the measured barriers count from H₂ dissolved in the oxide, which could move that first error by 0.1 eV (6%) either way. Those are all in Si, SiGe, SiC or SiO₂, and no other material's, passivant's or step's energy was checked. r²SCAN's anharmonic X–H stretches were on average 2.6% from 12 measured ones, some of them on free surfaces. That failed our check, as it did no better between like cases than predicting no change. Against 10 measured levels of dangling bonds at Si and SiC under SiO₂, HSE06 was 0.58 eV off on average (28% of the gap). That failed our check, as it did no better between like cases than predicting no change. On Si its +1/0 levels were on average 0.31 eV too low (28%), and its 0/−1 levels 0.13 eV too high (12%). On SiC those of a C adatom over a second-layer C, which may not be the measured centre, were 2.01 eV too high (62%). Against 46 measured levels of main-group defects in bulk crystals, placed in the middle of such stacks' channels, HSE06 gave a value for 43, and was 0.13 eV off on average (7% of the gap). That missed our marks, but beat predicting no change between like cases. Against 24 measured levels of transition metals placed likewise, HSE06 was 0.18 eV off on average (13% of the gap). That passed our check. Against 9 measured levels in insulators, which are less surely assigned, HSE06 gave a value for 7, and was 0.54 eV off on average (8% of the insulator's calculated gap), mostly too low. That missed our marks, but beat predicting no change between like cases. Against 36 measured valence offsets at insulators, HSE06 was 0.73 eV off on average (36% of their size), mostly too low. That missed our marks, but beat predicting no change between like cases. HSE06's isotropic hyperfine couplings were a median of 22% from 9 measured ones. That missed our marks, but beat predicting no change between like cases."], "members": [{"member": "at a depth of 0.4 Å (O216, which was bonded to one Al, one Ga and one Zn)", "note": "At mid-gap HSE06 has the charge +2 when bare, and +5 with the passivant. In HSE06's charge +2 the passivant is beyond a covalent bond's length from every atom of the stack. With the passivant: In HSE06 these atoms have left their sites in the clean stack, by up to 2.0 Å: in charge +5, Zn47 and O226; in charge +4 and +3, O226. The energies and levels of such a charge include that rearrangement. With the passivant: In charge +1 the atoms ended in different forms in HSE06 and r²SCAN, so part of their difference is one of structure. ", "r²SCAN": 2.06}, {"member": "at a depth of 2.6 Å (O74, which was bonded to three In and one Zn)", "note": "At mid-gap HSE06 has the charge +2 when bare, and +5 with the passivant. Bare: In HSE06's charge +2 every held start rebonded, so that the defect left the site at which it was made, or spread into the glass. A level to a charge that stayed includes that rearrangement, which needn't be undone when the carrier returns. With the passivant: In HSE06 these atoms have left their sites in the clean stack, by up to 3.0 Å: in charge +5, +4 and +3, In40 and O138; in charge +2, O138. The energies and levels of such a charge include that rearrangement. With the passivant: In charge +1 the atoms ended in different forms in HSE06 and r²SCAN, so part of their difference is one of structure. With the passivant: In HSE06's charge +5, +4 and +3 the stack has rebonded well beyond the defect, and an atom over 5 Å away has moved by over 1 Å. Its energy and levels include that rearrangement. With the passivant: In HSE06 the far atoms' potential fits the model of charge +5 poorly, so its correction is less sure.", "HISS": 4.16, "r²SCAN": 3.36}, {"member": "at a depth of 7.9 Å (O75, which was bonded to four In)", "note": "At mid-gap HSE06 has the charge +2 when bare, and +4 with the passivant. Bare: In HSE06's charge +2 the atoms that have moved or rebonded reach nearly or right across the cell, so that form may need its own periodic images. In HSE06's charge +3 the passivated vacancy has moved or spread, by the test that the bare one has. Such a charge's energies and levels include that rearrangement. Bare: In HSE06's charge +2 every held start rebonded, so that the defect left the site at which it was made, or spread into the glass. A level to a charge that stayed includes that rearrangement, which needn't be undone when the carrier returns. Bare: In charge +2 the atoms ended in different forms in HSE06 and r²SCAN, so part of their difference is one of structure. With the passivant: In HSE06 these atoms have left their sites in the clean stack, by up to 2.5 Å: in charge +5 and +4, N271 and O243; in charge +3, N271, O242 and O243. The energies and levels of such a charge include that rearrangement. With the passivant: In HSE06's charge +5, +4 and +1 the stack has rebonded well beyond the defect, and an atom over 5 Å away has moved by over 1 Å. Its energy and levels include that rearrangement. With the passivant: In HSE06 the far atoms' potential fits the model of charge +5 and +4 poorly, so its correction is less sure.", "HSE06": 2.31, "HISS": 1.97, "r²SCAN": 1.6}]}, {"quantity": "the energy that passivation takes up, in eV, with atoms exchanged with their elements and the Fermi level at mid-gap in amorphous In₃GaZn₂O₈", "methods_and_checks": ["Plane-wave PAW DFT, with waves that fade out about a cutoff of 510 eV and end at 561, the one k-point (¼, ¼, ¼) and 0.01 eV of Gaussian smearing. The meta-GGA r²SCAN and the screened hybrid HSE06 each relaxed all the atoms, at a fixed lattice. The learned potential PET-MAD proposed the forms. Each defect is in its lowest held charge, and a group such as OH is whole unless a note says otherwise. A layer's band edges are calculated apart, in the same functional on a k-mesh, and lined up by the potential at its inner atoms. They are the bulk material's, and lack a thin layer's confinement, though a monolayer's are those of the lone sheet. A crystal's have r²SCAN's shift from spin–orbit coupling, which nothing else has, and a glass's lie in the tails of its bands. Against 10 measured activation energies of H₂'s reaction with dangling bonds and of the H's loss, with zero-point terms, HSE06 was 0.35 eV off on average (16% of their size). That missed our marks, but beat predicting no change between like cases. The others' mean misses were: HISS 0.36 eV (17%), r²SCAN 0.39 eV (18%). At the Si and Ge of a channel, its barriers counted from H₂ in the gas were on average 0.33 eV too low (21%), and its energies to free an H atom 0.48 eV too high (18%). Some of the measured barriers count from H₂ dissolved in the oxide, which could move that first error by 0.1 eV (6%) either way. Those are all in Si, SiGe, SiC or SiO₂, and no other material's, passivant's or step's energy was checked. r²SCAN's anharmonic X–H stretches were on average 2.6% from 12 measured ones, some of them on free surfaces. That failed our check, as it did no better between like cases than predicting no change. Against 10 measured levels of dangling bonds at Si and SiC under SiO₂, HSE06 was 0.58 eV off on average (28% of the gap). That failed our check, as it did no better between like cases than predicting no change. On Si its +1/0 levels were on average 0.31 eV too low (28%), and its 0/−1 levels 0.13 eV too high (12%). On SiC those of a C adatom over a second-layer C, which may not be the measured centre, were 2.01 eV too high (62%). Against 46 measured levels of main-group defects in bulk crystals, placed in the middle of such stacks' channels, HSE06 gave a value for 43, and was 0.13 eV off on average (7% of the gap). That missed our marks, but beat predicting no change between like cases. Against 24 measured levels of transition metals placed likewise, HSE06 was 0.18 eV off on average (13% of the gap). That passed our check. Against 9 measured levels in insulators, which are less surely assigned, HSE06 gave a value for 7, and was 0.54 eV off on average (8% of the insulator's calculated gap), mostly too low. That missed our marks, but beat predicting no change between like cases. Against 36 measured valence offsets at insulators, HSE06 was 0.73 eV off on average (36% of their size), mostly too low. That missed our marks, but beat predicting no change between like cases. HSE06's isotropic hyperfine couplings were a median of 22% from 9 measured ones. That missed our marks, but beat predicting no change between like cases."], "members": [{"member": "at a depth of 0.4 Å (O216, which was bonded to one Al, one Ga and one Zn)", "note": "At mid-gap HSE06 has the charge +2 when bare, and +5 with the passivant. In HSE06's charge +2 the passivant is beyond a covalent bond's length from every atom of the stack. With the passivant: In HSE06 these atoms have left their sites in the clean stack, by up to 2.0 Å: in charge +5, Zn47 and O226; in charge +4 and +3, O226. The energies and levels of such a charge include that rearrangement. With the passivant: In charge +1 the atoms ended in different forms in HSE06 and r²SCAN, so part of their difference is one of structure. ", "r²SCAN": 2.73}, {"member": "at a depth of 2.6 Å (O74, which was bonded to three In and one Zn)", "note": "At mid-gap HSE06 has the charge +2 when bare, and +5 with the passivant. Bare: In HSE06's charge +2 every held start rebonded, so that the defect left the site at which it was made, or spread into the glass. A level to a charge that stayed includes that rearrangement, which needn't be undone when the carrier returns. With the passivant: In HSE06 these atoms have left their sites in the clean stack, by up to 3.0 Å: in charge +5, +4 and +3, In40 and O138; in charge +2, O138. The energies and levels of such a charge include that rearrangement. With the passivant: In charge +1 the atoms ended in different forms in HSE06 and r²SCAN, so part of their difference is one of structure. With the passivant: In HSE06's charge +5, +4 and +3 the stack has rebonded well beyond the defect, and an atom over 5 Å away has moved by over 1 Å. Its energy and levels include that rearrangement. With the passivant: In HSE06 the far atoms' potential fits the model of charge +5 poorly, so its correction is less sure.", "r²SCAN": 1.43}, {"member": "at a depth of 7.9 Å (O75, which was bonded to four In)", "note": "At mid-gap HSE06 has the charge +2 when bare, and +4 with the passivant. Bare: In HSE06's charge +2 the atoms that have moved or rebonded reach nearly or right across the cell, so that form may need its own periodic images. In HSE06's charge +3 the passivated vacancy has moved or spread, by the test that the bare one has. Such a charge's energies and levels include that rearrangement. Bare: In HSE06's charge +2 every held start rebonded, so that the defect left the site at which it was made, or spread into the glass. A level to a charge that stayed includes that rearrangement, which needn't be undone when the carrier returns. Bare: In charge +2 the atoms ended in different forms in HSE06 and r²SCAN, so part of their difference is one of structure. With the passivant: In HSE06 these atoms have left their sites in the clean stack, by up to 2.5 Å: in charge +5 and +4, N271 and O243; in charge +3, N271, O242 and O243. The energies and levels of such a charge include that rearrangement. With the passivant: In HSE06's charge +5, +4 and +1 the stack has rebonded well beyond the defect, and an atom over 5 Å away has moved by over 1 Å. Its energy and levels include that rearrangement. With the passivant: In HSE06 the far atoms' potential fits the model of charge +5 and +4 poorly, so its correction is less sure.", "HSE06": 2.59, "HISS": 2.72, "r²SCAN": 3.19}]}, {"quantity": "the level +5/+4 with the passivant, in eV over the valence edge of amorphous In₃GaZn₂O₈", "methods_and_checks": ["Plane-wave PAW DFT, with waves that fade out about a cutoff of 510 eV and end at 561, the one k-point (¼, ¼, ¼) and 0.01 eV of Gaussian smearing. The meta-GGA r²SCAN and the screened hybrid HSE06 each relaxed all the atoms, at a fixed lattice. The learned potential PET-MAD proposed the forms. Each defect is in its lowest held charge, and a group such as OH is whole unless a note says otherwise. A layer's band edges are calculated apart, in the same functional on a k-mesh, and lined up by the potential at its inner atoms. They are the bulk material's, and lack a thin layer's confinement, though a monolayer's are those of the lone sheet. A crystal's have r²SCAN's shift from spin–orbit coupling, which nothing else has, and a glass's lie in the tails of its bands. Against 10 measured activation energies of H₂'s reaction with dangling bonds and of the H's loss, with zero-point terms, HSE06 was 0.35 eV off on average (16% of their size). That missed our marks, but beat predicting no change between like cases. The others' mean misses were: HISS 0.36 eV (17%), r²SCAN 0.39 eV (18%). At the Si and Ge of a channel, its barriers counted from H₂ in the gas were on average 0.33 eV too low (21%), and its energies to free an H atom 0.48 eV too high (18%). Some of the measured barriers count from H₂ dissolved in the oxide, which could move that first error by 0.1 eV (6%) either way. Those are all in Si, SiGe, SiC or SiO₂, and no other material's, passivant's or step's energy was checked. r²SCAN's anharmonic X–H stretches were on average 2.6% from 12 measured ones, some of them on free surfaces. That failed our check, as it did no better between like cases than predicting no change. Against 10 measured levels of dangling bonds at Si and SiC under SiO₂, HSE06 was 0.58 eV off on average (28% of the gap). That failed our check, as it did no better between like cases than predicting no change. On Si its +1/0 levels were on average 0.31 eV too low (28%), and its 0/−1 levels 0.13 eV too high (12%). On SiC those of a C adatom over a second-layer C, which may not be the measured centre, were 2.01 eV too high (62%). Against 46 measured levels of main-group defects in bulk crystals, placed in the middle of such stacks' channels, HSE06 gave a value for 43, and was 0.13 eV off on average (7% of the gap). That missed our marks, but beat predicting no change between like cases. Against 24 measured levels of transition metals placed likewise, HSE06 was 0.18 eV off on average (13% of the gap). That passed our check. Against 9 measured levels in insulators, which are less surely assigned, HSE06 gave a value for 7, and was 0.54 eV off on average (8% of the insulator's calculated gap), mostly too low. That missed our marks, but beat predicting no change between like cases. Against 36 measured valence offsets at insulators, HSE06 was 0.73 eV off on average (36% of their size), mostly too low. That missed our marks, but beat predicting no change between like cases. HSE06's isotropic hyperfine couplings were a median of 22% from 9 measured ones. That missed our marks, but beat predicting no change between like cases."], "members": [{"member": "at a depth of 0.4 Å (O216, which was bonded to one Al, one Ga and one Zn)", "note": "In HSE06's charge +2 the passivant is beyond a covalent bond's length from every atom of the stack. With the passivant: In HSE06 these atoms have left their sites in the clean stack, by up to 2.0 Å: in charge +5, Zn47 and O226; in charge +4 and +3, O226. The energies and levels of such a charge include that rearrangement. With the passivant: In charge +1 the atoms ended in different forms in HSE06 and r²SCAN, so part of their difference is one of structure. ", "r²SCAN": 0.5}, {"member": "at a depth of 2.6 Å (O74, which was bonded to three In and one Zn)", "note": "Bare: In HSE06's charge +2 every held start rebonded, so that the defect left the site at which it was made, or spread into the glass. A level to a charge that stayed includes that rearrangement, which needn't be undone when the carrier returns. With the passivant: In HSE06 these atoms have left their sites in the clean stack, by up to 3.0 Å: in charge +5, +4 and +3, In40 and O138; in charge +2, O138. The energies and levels of such a charge include that rearrangement. With the passivant: In charge +1 the atoms ended in different forms in HSE06 and r²SCAN, so part of their difference is one of structure. With the passivant: In HSE06's charge +5, +4 and +3 the stack has rebonded well beyond the defect, and an atom over 5 Å away has moved by over 1 Å. Its energy and levels include that rearrangement. With the passivant: In HSE06 the far atoms' potential fits the model of charge +5 poorly, so its correction is less sure.", "HSE06": 1.14, "HISS": 1.48, "TASK": 0.49, "r²SCAN": 0.47}, {"member": "at a depth of 7.9 Å (O75, which was bonded to four In)", "note": "In HSE06's charge +3 the passivated vacancy has moved or spread, by the test that the bare one has. Such a charge's energies and levels include that rearrangement. Bare: In HSE06's charge +2 every held start rebonded, so that the defect left the site at which it was made, or spread into the glass. A level to a charge that stayed includes that rearrangement, which needn't be undone when the carrier returns. Bare: In charge +2 the atoms ended in different forms in HSE06 and r²SCAN, so part of their difference is one of structure. With the passivant: In HSE06 these atoms have left their sites in the clean stack, by up to 2.5 Å: in charge +5 and +4, N271 and O243; in charge +3, N271, O242 and O243. The energies and levels of such a charge include that rearrangement. With the passivant: In HSE06's charge +5, +4 and +1 the stack has rebonded well beyond the defect, and an atom over 5 Å away has moved by over 1 Å. Its energy and levels include that rearrangement. With the passivant: In HSE06 the far atoms' potential fits the model of charge +5 and +4 poorly, so its correction is less sure.", "HSE06": 0.77, "TASK": -0.06, "r²SCAN": -0.03}]}, {"quantity": "the level +4/+3 with the passivant, in eV over the valence edge of amorphous In₃GaZn₂O₈", "methods_and_checks": ["Plane-wave PAW DFT, with waves that fade out about a cutoff of 510 eV and end at 561, the one k-point (¼, ¼, ¼) and 0.01 eV of Gaussian smearing. The meta-GGA r²SCAN and the screened hybrid HSE06 each relaxed all the atoms, at a fixed lattice. The learned potential PET-MAD proposed the forms. Each defect is in its lowest held charge, and a group such as OH is whole unless a note says otherwise. A layer's band edges are calculated apart, in the same functional on a k-mesh, and lined up by the potential at its inner atoms. They are the bulk material's, and lack a thin layer's confinement, though a monolayer's are those of the lone sheet. A crystal's have r²SCAN's shift from spin–orbit coupling, which nothing else has, and a glass's lie in the tails of its bands. Against 10 measured activation energies of H₂'s reaction with dangling bonds and of the H's loss, with zero-point terms, HSE06 was 0.35 eV off on average (16% of their size). That missed our marks, but beat predicting no change between like cases. The others' mean misses were: HISS 0.36 eV (17%), r²SCAN 0.39 eV (18%). At the Si and Ge of a channel, its barriers counted from H₂ in the gas were on average 0.33 eV too low (21%), and its energies to free an H atom 0.48 eV too high (18%). Some of the measured barriers count from H₂ dissolved in the oxide, which could move that first error by 0.1 eV (6%) either way. Those are all in Si, SiGe, SiC or SiO₂, and no other material's, passivant's or step's energy was checked. r²SCAN's anharmonic X–H stretches were on average 2.6% from 12 measured ones, some of them on free surfaces. That failed our check, as it did no better between like cases than predicting no change. Against 10 measured levels of dangling bonds at Si and SiC under SiO₂, HSE06 was 0.58 eV off on average (28% of the gap). That failed our check, as it did no better between like cases than predicting no change. On Si its +1/0 levels were on average 0.31 eV too low (28%), and its 0/−1 levels 0.13 eV too high (12%). On SiC those of a C adatom over a second-layer C, which may not be the measured centre, were 2.01 eV too high (62%). Against 46 measured levels of main-group defects in bulk crystals, placed in the middle of such stacks' channels, HSE06 gave a value for 43, and was 0.13 eV off on average (7% of the gap). That missed our marks, but beat predicting no change between like cases. Against 24 measured levels of transition metals placed likewise, HSE06 was 0.18 eV off on average (13% of the gap). That passed our check. Against 9 measured levels in insulators, which are less surely assigned, HSE06 gave a value for 7, and was 0.54 eV off on average (8% of the insulator's calculated gap), mostly too low. That missed our marks, but beat predicting no change between like cases. Against 36 measured valence offsets at insulators, HSE06 was 0.73 eV off on average (36% of their size), mostly too low. That missed our marks, but beat predicting no change between like cases. HSE06's isotropic hyperfine couplings were a median of 22% from 9 measured ones. That missed our marks, but beat predicting no change between like cases."], "members": [{"member": "at a depth of 0.4 Å (O216, which was bonded to one Al, one Ga and one Zn)", "note": "In HSE06 these two charges are never the lowest together. In HSE06's charge +2 the passivant is beyond a covalent bond's length from every atom of the stack. With the passivant: In HSE06 these atoms have left their sites in the clean stack, by up to 2.0 Å: in charge +5, Zn47 and O226; in charge +4 and +3, O226. The energies and levels of such a charge include that rearrangement. With the passivant: In charge +1 the atoms ended in different forms in HSE06 and r²SCAN, so part of their difference is one of structure. ", "HSE06": 2.1, "HISS": 2.72, "TASK": 1.22, "r²SCAN": 1.16}, {"member": "at a depth of 2.6 Å (O74, which was bonded to three In and one Zn)", "note": "In HSE06 these two charges are never the lowest together. Bare: In HSE06's charge +2 every held start rebonded, so that the defect left the site at which it was made, or spread into the glass. A level to a charge that stayed includes that rearrangement, which needn't be undone when the carrier returns. With the passivant: In HSE06 these atoms have left their sites in the clean stack, by up to 3.0 Å: in charge +5, +4 and +3, In40 and O138; in charge +2, O138. The energies and levels of such a charge include that rearrangement. With the passivant: In charge +1 the atoms ended in different forms in HSE06 and r²SCAN, so part of their difference is one of structure. With the passivant: In HSE06's charge +5, +4 and +3 the stack has rebonded well beyond the defect, and an atom over 5 Å away has moved by over 1 Å. Its energy and levels include that rearrangement. With the passivant: In HSE06 the far atoms' potential fits the model of charge +5 poorly, so its correction is less sure."}, {"member": "at a depth of 7.9 Å (O75, which was bonded to four In)", "note": "In HSE06 these two charges are never the lowest together. In HSE06's charge +3 the passivated vacancy has moved or spread, by the test that the bare one has. Such a charge's energies and levels include that rearrangement. Bare: In HSE06's charge +2 every held start rebonded, so that the defect left the site at which it was made, or spread into the glass. A level to a charge that stayed includes that rearrangement, which needn't be undone when the carrier returns. Bare: In charge +2 the atoms ended in different forms in HSE06 and r²SCAN, so part of their difference is one of structure. With the passivant: In HSE06 these atoms have left their sites in the clean stack, by up to 2.5 Å: in charge +5 and +4, N271 and O243; in charge +3, N271, O242 and O243. The energies and levels of such a charge include that rearrangement. With the passivant: In HSE06's charge +5, +4 and +1 the stack has rebonded well beyond the defect, and an atom over 5 Å away has moved by over 1 Å. Its energy and levels include that rearrangement. With the passivant: In HSE06 the far atoms' potential fits the model of charge +5 and +4 poorly, so its correction is less sure.", "HSE06": 1.96, "HISS": 2.24, "TASK": 0.96, "r²SCAN": 0.94}]}, {"quantity": "the level +4/0 with the passivant, in eV over the valence edge of amorphous In₃GaZn₂O₈", "methods_and_checks": ["Plane-wave PAW DFT, with waves that fade out about a cutoff of 510 eV and end at 561, the one k-point (¼, ¼, ¼) and 0.01 eV of Gaussian smearing. The meta-GGA r²SCAN and the screened hybrid HSE06 each relaxed all the atoms, at a fixed lattice. The learned potential PET-MAD proposed the forms. Each defect is in its lowest held charge, and a group such as OH is whole unless a note says otherwise. A layer's band edges are calculated apart, in the same functional on a k-mesh, and lined up by the potential at its inner atoms. They are the bulk material's, and lack a thin layer's confinement, though a monolayer's are those of the lone sheet. A crystal's have r²SCAN's shift from spin–orbit coupling, which nothing else has, and a glass's lie in the tails of its bands. Against 10 measured activation energies of H₂'s reaction with dangling bonds and of the H's loss, with zero-point terms, HSE06 was 0.35 eV off on average (16% of their size). That missed our marks, but beat predicting no change between like cases. The others' mean misses were: HISS 0.36 eV (17%), r²SCAN 0.39 eV (18%). At the Si and Ge of a channel, its barriers counted from H₂ in the gas were on average 0.33 eV too low (21%), and its energies to free an H atom 0.48 eV too high (18%). Some of the measured barriers count from H₂ dissolved in the oxide, which could move that first error by 0.1 eV (6%) either way. Those are all in Si, SiGe, SiC or SiO₂, and no other material's, passivant's or step's energy was checked. r²SCAN's anharmonic X–H stretches were on average 2.6% from 12 measured ones, some of them on free surfaces. That failed our check, as it did no better between like cases than predicting no change. Against 10 measured levels of dangling bonds at Si and SiC under SiO₂, HSE06 was 0.58 eV off on average (28% of the gap). That failed our check, as it did no better between like cases than predicting no change. On Si its +1/0 levels were on average 0.31 eV too low (28%), and its 0/−1 levels 0.13 eV too high (12%). On SiC those of a C adatom over a second-layer C, which may not be the measured centre, were 2.01 eV too high (62%). Against 46 measured levels of main-group defects in bulk crystals, placed in the middle of such stacks' channels, HSE06 gave a value for 43, and was 0.13 eV off on average (7% of the gap). That missed our marks, but beat predicting no change between like cases. Against 24 measured levels of transition metals placed likewise, HSE06 was 0.18 eV off on average (13% of the gap). That passed our check. Against 9 measured levels in insulators, which are less surely assigned, HSE06 gave a value for 7, and was 0.54 eV off on average (8% of the insulator's calculated gap), mostly too low. That missed our marks, but beat predicting no change between like cases. Against 36 measured valence offsets at insulators, HSE06 was 0.73 eV off on average (36% of their size), mostly too low. That missed our marks, but beat predicting no change between like cases. HSE06's isotropic hyperfine couplings were a median of 22% from 9 measured ones. That missed our marks, but beat predicting no change between like cases."], "members": [{"member": "at a depth of 0.4 Å (O216, which was bonded to one Al, one Ga and one Zn)", "note": "In HSE06's charge +2 the passivant is beyond a covalent bond's length from every atom of the stack. With the passivant: In HSE06 these atoms have left their sites in the clean stack, by up to 2.0 Å: in charge +5, Zn47 and O226; in charge +4 and +3, O226. The energies and levels of such a charge include that rearrangement. With the passivant: In charge +1 the atoms ended in different forms in HSE06 and r²SCAN, so part of their difference is one of structure. ", "HSE06": 1.75, "HISS": 2.25, "TASK": 0.72, "r²SCAN": 0.78}, {"member": "at a depth of 2.6 Å (O74, which was bonded to three In and one Zn)", "note": "Bare: In HSE06's charge +2 every held start rebonded, so that the defect left the site at which it was made, or spread into the glass. A level to a charge that stayed includes that rearrangement, which needn't be undone when the carrier returns. With the passivant: In HSE06 these atoms have left their sites in the clean stack, by up to 3.0 Å: in charge +5, +4 and +3, In40 and O138; in charge +2, O138. The energies and levels of such a charge include that rearrangement. With the passivant: In charge +1 the atoms ended in different forms in HSE06 and r²SCAN, so part of their difference is one of structure. With the passivant: In HSE06's charge +5, +4 and +3 the stack has rebonded well beyond the defect, and an atom over 5 Å away has moved by over 1 Å. Its energy and levels include that rearrangement. With the passivant: In HSE06 the far atoms' potential fits the model of charge +5 poorly, so its correction is less sure."}]}, {"quantity": "the level +3/+2 with the passivant, in eV over the valence edge of amorphous In₃GaZn₂O₈", "methods_and_checks": ["Plane-wave PAW DFT, with waves that fade out about a cutoff of 510 eV and end at 561, the one k-point (¼, ¼, ¼) and 0.01 eV of Gaussian smearing. The meta-GGA r²SCAN and the screened hybrid HSE06 each relaxed all the atoms, at a fixed lattice. The learned potential PET-MAD proposed the forms. Each defect is in its lowest held charge, and a group such as OH is whole unless a note says otherwise. A layer's band edges are calculated apart, in the same functional on a k-mesh, and lined up by the potential at its inner atoms. They are the bulk material's, and lack a thin layer's confinement, though a monolayer's are those of the lone sheet. A crystal's have r²SCAN's shift from spin–orbit coupling, which nothing else has, and a glass's lie in the tails of its bands. Against 10 measured activation energies of H₂'s reaction with dangling bonds and of the H's loss, with zero-point terms, HSE06 was 0.35 eV off on average (16% of their size). That missed our marks, but beat predicting no change between like cases. The others' mean misses were: HISS 0.36 eV (17%), r²SCAN 0.39 eV (18%). At the Si and Ge of a channel, its barriers counted from H₂ in the gas were on average 0.33 eV too low (21%), and its energies to free an H atom 0.48 eV too high (18%). Some of the measured barriers count from H₂ dissolved in the oxide, which could move that first error by 0.1 eV (6%) either way. Those are all in Si, SiGe, SiC or SiO₂, and no other material's, passivant's or step's energy was checked. r²SCAN's anharmonic X–H stretches were on average 2.6% from 12 measured ones, some of them on free surfaces. That failed our check, as it did no better between like cases than predicting no change. Against 10 measured levels of dangling bonds at Si and SiC under SiO₂, HSE06 was 0.58 eV off on average (28% of the gap). That failed our check, as it did no better between like cases than predicting no change. On Si its +1/0 levels were on average 0.31 eV too low (28%), and its 0/−1 levels 0.13 eV too high (12%). On SiC those of a C adatom over a second-layer C, which may not be the measured centre, were 2.01 eV too high (62%). Against 46 measured levels of main-group defects in bulk crystals, placed in the middle of such stacks' channels, HSE06 gave a value for 43, and was 0.13 eV off on average (7% of the gap). That missed our marks, but beat predicting no change between like cases. Against 24 measured levels of transition metals placed likewise, HSE06 was 0.18 eV off on average (13% of the gap). That passed our check. Against 9 measured levels in insulators, which are less surely assigned, HSE06 gave a value for 7, and was 0.54 eV off on average (8% of the insulator's calculated gap), mostly too low. That missed our marks, but beat predicting no change between like cases. Against 36 measured valence offsets at insulators, HSE06 was 0.73 eV off on average (36% of their size), mostly too low. That missed our marks, but beat predicting no change between like cases. HSE06's isotropic hyperfine couplings were a median of 22% from 9 measured ones. That missed our marks, but beat predicting no change between like cases."], "members": [{"member": "at a depth of 0.4 Å (O216, which was bonded to one Al, one Ga and one Zn)", "note": "In HSE06 these two charges are never the lowest together. In HSE06's charge +2 the passivant is beyond a covalent bond's length from every atom of the stack. With the passivant: In HSE06 these atoms have left their sites in the clean stack, by up to 2.0 Å: in charge +5, Zn47 and O226; in charge +4 and +3, O226. The energies and levels of such a charge include that rearrangement. With the passivant: In charge +1 the atoms ended in different forms in HSE06 and r²SCAN, so part of their difference is one of structure. ", "HSE06": 3.13, "HISS": 3.31, "TASK": 1.03}, {"member": "at a depth of 2.6 Å (O74, which was bonded to three In and one Zn)", "note": "In HSE06 these two charges are never the lowest together. Bare: In HSE06's charge +2 every held start rebonded, so that the defect left the site at which it was made, or spread into the glass. A level to a charge that stayed includes that rearrangement, which needn't be undone when the carrier returns. With the passivant: In HSE06 these atoms have left their sites in the clean stack, by up to 3.0 Å: in charge +5, +4 and +3, In40 and O138; in charge +2, O138. The energies and levels of such a charge include that rearrangement. With the passivant: In charge +1 the atoms ended in different forms in HSE06 and r²SCAN, so part of their difference is one of structure. With the passivant: In HSE06's charge +5, +4 and +3 the stack has rebonded well beyond the defect, and an atom over 5 Å away has moved by over 1 Å. Its energy and levels include that rearrangement. With the passivant: In HSE06 the far atoms' potential fits the model of charge +5 poorly, so its correction is less sure."}, {"member": "at a depth of 7.9 Å (O75, which was bonded to four In)", "note": "In HSE06 these two charges are never the lowest together. In HSE06's charge +3 the passivated vacancy has moved or spread, by the test that the bare one has. Such a charge's energies and levels include that rearrangement. Bare: In HSE06's charge +2 every held start rebonded, so that the defect left the site at which it was made, or spread into the glass. A level to a charge that stayed includes that rearrangement, which needn't be undone when the carrier returns. Bare: In charge +2 the atoms ended in different forms in HSE06 and r²SCAN, so part of their difference is one of structure. With the passivant: In HSE06 these atoms have left their sites in the clean stack, by up to 2.5 Å: in charge +5 and +4, N271 and O243; in charge +3, N271, O242 and O243. The energies and levels of such a charge include that rearrangement. With the passivant: In HSE06's charge +5, +4 and +1 the stack has rebonded well beyond the defect, and an atom over 5 Å away has moved by over 1 Å. Its energy and levels include that rearrangement. With the passivant: In HSE06 the far atoms' potential fits the model of charge +5 and +4 poorly, so its correction is less sure.", "HSE06": 1.34, "HISS": 1.88, "r²SCAN": 0.49}]}, {"quantity": "the level +2/+1 with the passivant, in eV over the valence edge of amorphous In₃GaZn₂O₈", "methods_and_checks": ["Plane-wave PAW DFT, with waves that fade out about a cutoff of 510 eV and end at 561, the one k-point (¼, ¼, ¼) and 0.01 eV of Gaussian smearing. The meta-GGA r²SCAN and the screened hybrid HSE06 each relaxed all the atoms, at a fixed lattice. The learned potential PET-MAD proposed the forms. Each defect is in its lowest held charge, and a group such as OH is whole unless a note says otherwise. A layer's band edges are calculated apart, in the same functional on a k-mesh, and lined up by the potential at its inner atoms. They are the bulk material's, and lack a thin layer's confinement, though a monolayer's are those of the lone sheet. A crystal's have r²SCAN's shift from spin–orbit coupling, which nothing else has, and a glass's lie in the tails of its bands. Against 10 measured activation energies of H₂'s reaction with dangling bonds and of the H's loss, with zero-point terms, HSE06 was 0.35 eV off on average (16% of their size). That missed our marks, but beat predicting no change between like cases. The others' mean misses were: HISS 0.36 eV (17%), r²SCAN 0.39 eV (18%). At the Si and Ge of a channel, its barriers counted from H₂ in the gas were on average 0.33 eV too low (21%), and its energies to free an H atom 0.48 eV too high (18%). Some of the measured barriers count from H₂ dissolved in the oxide, which could move that first error by 0.1 eV (6%) either way. Those are all in Si, SiGe, SiC or SiO₂, and no other material's, passivant's or step's energy was checked. r²SCAN's anharmonic X–H stretches were on average 2.6% from 12 measured ones, some of them on free surfaces. That failed our check, as it did no better between like cases than predicting no change. Against 10 measured levels of dangling bonds at Si and SiC under SiO₂, HSE06 was 0.58 eV off on average (28% of the gap). That failed our check, as it did no better between like cases than predicting no change. On Si its +1/0 levels were on average 0.31 eV too low (28%), and its 0/−1 levels 0.13 eV too high (12%). On SiC those of a C adatom over a second-layer C, which may not be the measured centre, were 2.01 eV too high (62%). Against 46 measured levels of main-group defects in bulk crystals, placed in the middle of such stacks' channels, HSE06 gave a value for 43, and was 0.13 eV off on average (7% of the gap). That missed our marks, but beat predicting no change between like cases. Against 24 measured levels of transition metals placed likewise, HSE06 was 0.18 eV off on average (13% of the gap). That passed our check. Against 9 measured levels in insulators, which are less surely assigned, HSE06 gave a value for 7, and was 0.54 eV off on average (8% of the insulator's calculated gap), mostly too low. That missed our marks, but beat predicting no change between like cases. Against 36 measured valence offsets at insulators, HSE06 was 0.73 eV off on average (36% of their size), mostly too low. That missed our marks, but beat predicting no change between like cases. HSE06's isotropic hyperfine couplings were a median of 22% from 9 measured ones. That missed our marks, but beat predicting no change between like cases."], "members": [{"member": "at a depth of 0.4 Å (O216, which was bonded to one Al, one Ga and one Zn)", "note": "In HSE06 these two charges are never the lowest together. In HSE06's charge +2 the passivant is beyond a covalent bond's length from every atom of the stack. With the passivant: In HSE06 these atoms have left their sites in the clean stack, by up to 2.0 Å: in charge +5, Zn47 and O226; in charge +4 and +3, O226. The energies and levels of such a charge include that rearrangement. With the passivant: In charge +1 the atoms ended in different forms in HSE06 and r²SCAN, so part of their difference is one of structure. ", "HSE06": 0.68, "HISS": 1.27, "TASK": 0.27}, {"member": "at a depth of 2.6 Å (O74, which was bonded to three In and one Zn)", "note": "In HSE06 these two charges are never the lowest together. Bare: In HSE06's charge +2 every held start rebonded, so that the defect left the site at which it was made, or spread into the glass. A level to a charge that stayed includes that rearrangement, which needn't be undone when the carrier returns. With the passivant: In HSE06 these atoms have left their sites in the clean stack, by up to 3.0 Å: in charge +5, +4 and +3, In40 and O138; in charge +2, O138. The energies and levels of such a charge include that rearrangement. With the passivant: In charge +1 the atoms ended in different forms in HSE06 and r²SCAN, so part of their difference is one of structure. With the passivant: In HSE06's charge +5, +4 and +3 the stack has rebonded well beyond the defect, and an atom over 5 Å away has moved by over 1 Å. Its energy and levels include that rearrangement. With the passivant: In HSE06 the far atoms' potential fits the model of charge +5 poorly, so its correction is less sure.", "HSE06": 2.06, "HISS": 2.62, "r²SCAN": 1.17}, {"member": "at a depth of 7.9 Å (O75, which was bonded to four In)", "note": "In HSE06 these two charges are never the lowest together. In HSE06's charge +3 the passivated vacancy has moved or spread, by the test that the bare one has. Such a charge's energies and levels include that rearrangement. Bare: In HSE06's charge +2 every held start rebonded, so that the defect left the site at which it was made, or spread into the glass. A level to a charge that stayed includes that rearrangement, which needn't be undone when the carrier returns. Bare: In charge +2 the atoms ended in different forms in HSE06 and r²SCAN, so part of their difference is one of structure. With the passivant: In HSE06 these atoms have left their sites in the clean stack, by up to 2.5 Å: in charge +5 and +4, N271 and O243; in charge +3, N271, O242 and O243. The energies and levels of such a charge include that rearrangement. With the passivant: In HSE06's charge +5, +4 and +1 the stack has rebonded well beyond the defect, and an atom over 5 Å away has moved by over 1 Å. Its energy and levels include that rearrangement. With the passivant: In HSE06 the far atoms' potential fits the model of charge +5 and +4 poorly, so its correction is less sure.", "TASK": 0.7}]}, {"quantity": "the level +1/0 with the passivant, in eV over the valence edge of amorphous In₃GaZn₂O₈", "methods_and_checks": ["Plane-wave PAW DFT, with waves that fade out about a cutoff of 510 eV and end at 561, the one k-point (¼, ¼, ¼) and 0.01 eV of Gaussian smearing. The meta-GGA r²SCAN and the screened hybrid HSE06 each relaxed all the atoms, at a fixed lattice. The learned potential PET-MAD proposed the forms. Each defect is in its lowest held charge, and a group such as OH is whole unless a note says otherwise. A layer's band edges are calculated apart, in the same functional on a k-mesh, and lined up by the potential at its inner atoms. They are the bulk material's, and lack a thin layer's confinement, though a monolayer's are those of the lone sheet. A crystal's have r²SCAN's shift from spin–orbit coupling, which nothing else has, and a glass's lie in the tails of its bands. Against 10 measured activation energies of H₂'s reaction with dangling bonds and of the H's loss, with zero-point terms, HSE06 was 0.35 eV off on average (16% of their size). That missed our marks, but beat predicting no change between like cases. The others' mean misses were: HISS 0.36 eV (17%), r²SCAN 0.39 eV (18%). At the Si and Ge of a channel, its barriers counted from H₂ in the gas were on average 0.33 eV too low (21%), and its energies to free an H atom 0.48 eV too high (18%). Some of the measured barriers count from H₂ dissolved in the oxide, which could move that first error by 0.1 eV (6%) either way. Those are all in Si, SiGe, SiC or SiO₂, and no other material's, passivant's or step's energy was checked. r²SCAN's anharmonic X–H stretches were on average 2.6% from 12 measured ones, some of them on free surfaces. That failed our check, as it did no better between like cases than predicting no change. Against 10 measured levels of dangling bonds at Si and SiC under SiO₂, HSE06 was 0.58 eV off on average (28% of the gap). That failed our check, as it did no better between like cases than predicting no change. On Si its +1/0 levels were on average 0.31 eV too low (28%), and its 0/−1 levels 0.13 eV too high (12%). On SiC those of a C adatom over a second-layer C, which may not be the measured centre, were 2.01 eV too high (62%). Against 46 measured levels of main-group defects in bulk crystals, placed in the middle of such stacks' channels, HSE06 gave a value for 43, and was 0.13 eV off on average (7% of the gap). That missed our marks, but beat predicting no change between like cases. Against 24 measured levels of transition metals placed likewise, HSE06 was 0.18 eV off on average (13% of the gap). That passed our check. Against 9 measured levels in insulators, which are less surely assigned, HSE06 gave a value for 7, and was 0.54 eV off on average (8% of the insulator's calculated gap), mostly too low. That missed our marks, but beat predicting no change between like cases. Against 36 measured valence offsets at insulators, HSE06 was 0.73 eV off on average (36% of their size), mostly too low. That missed our marks, but beat predicting no change between like cases. HSE06's isotropic hyperfine couplings were a median of 22% from 9 measured ones. That missed our marks, but beat predicting no change between like cases."], "members": [{"member": "at a depth of 0.4 Å (O216, which was bonded to one Al, one Ga and one Zn)", "note": "In HSE06 these two charges are never the lowest together. In HSE06's charge +2 the passivant is beyond a covalent bond's length from every atom of the stack. With the passivant: In HSE06 these atoms have left their sites in the clean stack, by up to 2.0 Å: in charge +5, Zn47 and O226; in charge +4 and +3, O226. The energies and levels of such a charge include that rearrangement. With the passivant: In charge +1 the atoms ended in different forms in HSE06 and r²SCAN, so part of their difference is one of structure. ", "HSE06": 1.1, "HISS": 1.71, "TASK": 0.36, "r²SCAN": 0.29}, {"member": "at a depth of 2.6 Å (O74, which was bonded to three In and one Zn)", "note": "In HSE06 these two charges are never the lowest together. Bare: In HSE06's charge +2 every held start rebonded, so that the defect left the site at which it was made, or spread into the glass. A level to a charge that stayed includes that rearrangement, which needn't be undone when the carrier returns. With the passivant: In HSE06 these atoms have left their sites in the clean stack, by up to 3.0 Å: in charge +5, +4 and +3, In40 and O138; in charge +2, O138. The energies and levels of such a charge include that rearrangement. With the passivant: In charge +1 the atoms ended in different forms in HSE06 and r²SCAN, so part of their difference is one of structure. With the passivant: In HSE06's charge +5, +4 and +3 the stack has rebonded well beyond the defect, and an atom over 5 Å away has moved by over 1 Å. Its energy and levels include that rearrangement. With the passivant: In HSE06 the far atoms' potential fits the model of charge +5 poorly, so its correction is less sure.", "HISS": 1.47, "TASK": -0.22, "r²SCAN": -0.01}, {"member": "at a depth of 7.9 Å (O75, which was bonded to four In)", "note": "In HSE06 these two charges are never the lowest together. In HSE06's charge +3 the passivated vacancy has moved or spread, by the test that the bare one has. Such a charge's energies and levels include that rearrangement. Bare: In HSE06's charge +2 every held start rebonded, so that the defect left the site at which it was made, or spread into the glass. A level to a charge that stayed includes that rearrangement, which needn't be undone when the carrier returns. Bare: In charge +2 the atoms ended in different forms in HSE06 and r²SCAN, so part of their difference is one of structure. With the passivant: In HSE06 these atoms have left their sites in the clean stack, by up to 2.5 Å: in charge +5 and +4, N271 and O243; in charge +3, N271, O242 and O243. The energies and levels of such a charge include that rearrangement. With the passivant: In HSE06's charge +5, +4 and +1 the stack has rebonded well beyond the defect, and an atom over 5 Å away has moved by over 1 Å. Its energy and levels include that rearrangement. With the passivant: In HSE06 the far atoms' potential fits the model of charge +5 and +4 poorly, so its correction is less sure."}]}, {"quantity": "the level 0/−1 with the passivant, in eV over the valence edge of amorphous In₃GaZn₂O₈", "methods_and_checks": ["Plane-wave PAW DFT, with waves that fade out about a cutoff of 510 eV and end at 561, the one k-point (¼, ¼, ¼) and 0.01 eV of Gaussian smearing. The meta-GGA r²SCAN and the screened hybrid HSE06 each relaxed all the atoms, at a fixed lattice. The learned potential PET-MAD proposed the forms. Each defect is in its lowest held charge, and a group such as OH is whole unless a note says otherwise. A layer's band edges are calculated apart, in the same functional on a k-mesh, and lined up by the potential at its inner atoms. They are the bulk material's, and lack a thin layer's confinement, though a monolayer's are those of the lone sheet. A crystal's have r²SCAN's shift from spin–orbit coupling, which nothing else has, and a glass's lie in the tails of its bands. Against 10 measured activation energies of H₂'s reaction with dangling bonds and of the H's loss, with zero-point terms, HSE06 was 0.35 eV off on average (16% of their size). That missed our marks, but beat predicting no change between like cases. The others' mean misses were: HISS 0.36 eV (17%), r²SCAN 0.39 eV (18%). At the Si and Ge of a channel, its barriers counted from H₂ in the gas were on average 0.33 eV too low (21%), and its energies to free an H atom 0.48 eV too high (18%). Some of the measured barriers count from H₂ dissolved in the oxide, which could move that first error by 0.1 eV (6%) either way. Those are all in Si, SiGe, SiC or SiO₂, and no other material's, passivant's or step's energy was checked. r²SCAN's anharmonic X–H stretches were on average 2.6% from 12 measured ones, some of them on free surfaces. That failed our check, as it did no better between like cases than predicting no change. Against 10 measured levels of dangling bonds at Si and SiC under SiO₂, HSE06 was 0.58 eV off on average (28% of the gap). That failed our check, as it did no better between like cases than predicting no change. On Si its +1/0 levels were on average 0.31 eV too low (28%), and its 0/−1 levels 0.13 eV too high (12%). On SiC those of a C adatom over a second-layer C, which may not be the measured centre, were 2.01 eV too high (62%). Against 46 measured levels of main-group defects in bulk crystals, placed in the middle of such stacks' channels, HSE06 gave a value for 43, and was 0.13 eV off on average (7% of the gap). That missed our marks, but beat predicting no change between like cases. Against 24 measured levels of transition metals placed likewise, HSE06 was 0.18 eV off on average (13% of the gap). That passed our check. Against 9 measured levels in insulators, which are less surely assigned, HSE06 gave a value for 7, and was 0.54 eV off on average (8% of the insulator's calculated gap), mostly too low. That missed our marks, but beat predicting no change between like cases. Against 36 measured valence offsets at insulators, HSE06 was 0.73 eV off on average (36% of their size), mostly too low. That missed our marks, but beat predicting no change between like cases. HSE06's isotropic hyperfine couplings were a median of 22% from 9 measured ones. That missed our marks, but beat predicting no change between like cases."], "members": [{"member": "at a depth of 0.4 Å (O216, which was bonded to one Al, one Ga and one Zn)", "note": "In HSE06's charge +2 the passivant is beyond a covalent bond's length from every atom of the stack. With the passivant: In HSE06 these atoms have left their sites in the clean stack, by up to 2.0 Å: in charge +5, Zn47 and O226; in charge +4 and +3, O226. The energies and levels of such a charge include that rearrangement. With the passivant: In charge +1 the atoms ended in different forms in HSE06 and r²SCAN, so part of their difference is one of structure. ", "HSE06": 2.37, "HISS": 3.0, "TASK": 1.56, "r²SCAN": 1.52}, {"member": "at a depth of 2.6 Å (O74, which was bonded to three In and one Zn)", "note": "In HSE06 these two charges are never the lowest together. Bare: In HSE06's charge +2 every held start rebonded, so that the defect left the site at which it was made, or spread into the glass. A level to a charge that stayed includes that rearrangement, which needn't be undone when the carrier returns. With the passivant: In HSE06 these atoms have left their sites in the clean stack, by up to 3.0 Å: in charge +5, +4 and +3, In40 and O138; in charge +2, O138. The energies and levels of such a charge include that rearrangement. With the passivant: In charge +1 the atoms ended in different forms in HSE06 and r²SCAN, so part of their difference is one of structure. With the passivant: In HSE06's charge +5, +4 and +3 the stack has rebonded well beyond the defect, and an atom over 5 Å away has moved by over 1 Å. Its energy and levels include that rearrangement. With the passivant: In HSE06 the far atoms' potential fits the model of charge +5 poorly, so its correction is less sure.", "HSE06": 1.5, "HISS": 2.03, "TASK": 0.67, "r²SCAN": 0.78}, {"member": "at a depth of 7.9 Å (O75, which was bonded to four In)", "note": "In HSE06 these two charges are never the lowest together. In HSE06's charge +3 the passivated vacancy has moved or spread, by the test that the bare one has. Such a charge's energies and levels include that rearrangement. Bare: In HSE06's charge +2 every held start rebonded, so that the defect left the site at which it was made, or spread into the glass. A level to a charge that stayed includes that rearrangement, which needn't be undone when the carrier returns. Bare: In charge +2 the atoms ended in different forms in HSE06 and r²SCAN, so part of their difference is one of structure. With the passivant: In HSE06 these atoms have left their sites in the clean stack, by up to 2.5 Å: in charge +5 and +4, N271 and O243; in charge +3, N271, O242 and O243. The energies and levels of such a charge include that rearrangement. With the passivant: In HSE06's charge +5, +4 and +1 the stack has rebonded well beyond the defect, and an atom over 5 Å away has moved by over 1 Å. Its energy and levels include that rearrangement. With the passivant: In HSE06 the far atoms' potential fits the model of charge +5 and +4 poorly, so its correction is less sure.", "HSE06": 1.29, "HISS": 1.74, "TASK": 0.66}]}]}